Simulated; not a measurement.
{"material": "amorphous SiO₂/largely crystalline HfO₂ with an oxide layer of 75% Zr and 25% P", "family": "dipole layers between amorphous silica and largely crystalline hafnia", "design": {"dopant": "P", "codopant": "Zr", "share": 75}, "added_cations_1e14_per_cm2": {"P": 1.81, "Zr": 5.44}, "method": "Learned potentials made this structure. NEP89 quenched the two films, and PET-MAD relaxed them, and then, with every mass set to 25 u, melted the middle of the stack at 5000 K, held it at 3200 K for 4.5 ps, cooled it to 1400 K in 9 ps and then to 100 K, and relaxed it. r²SCAN at 500 eV (PAW, Γ point, dipole correction) then relaxed it for up to 12 steps, towards 0.12 eV/Å. Atoms tagged 0 stayed where the potentials put them, and those tagged 2 moved as one body. The undoped stacks' and crystalline oxides' values were calculated beforehand in the DFT code, with the same PAW files. A threshold shift is the vacuum step of a blank, which is the same stack with a layer of HfO₂, less this stack's. In trials with P alone, no chain of bonds joined the silica to the hafnia in 3 of 16 cells. The shift of such a cell is that of two separate faces with the oxide between them, and not of a bonded gate stack.", "check_against_measurements": "This method missed its check: for six elements, differences between mean shifts were 0.32 V off, where 0.25 was allowed and predicting no change gives 0.44. That supports a large change's direction, and not its size. The other quantities are unchecked. No measured shift was compared for P. No measured shift was compared for Zr.", "limits": "There is no silicon channel, gate metal or fixed charge, and the layer was put at the interface by hand. The potentials have no explicit long-range electrostatics. PET-MAD's energies favour large dipoles more than r²SCAN's do, so it probably exaggerates differences between layers. The slab's free faces can set its gap. The melt's height is fixed by an assumed volume for each oxide, which the added thickness mostly repeats.", "note": "This is one small glass. Its step scatters from glass to glass by 0.6 to 1.2 V, depending on the layer, so only the mean of many is a prediction. A state's shares are as the DFT code divides it among the atoms, and another division would give other shares.", "zero_of_the_shifts": "The blank only adds HfO₂ to HfO₂, which should shift nothing, yet its vacuum step lies 0.26 ± 0.05 V from that of the stack with no layer, for an unknown cause. So the zero of these shifts is unsure by about that much, and those from the blank were mostly more negative than the measured ones. This layer's mean shift is negative from the blank and positive from the stack with no layer, so the calculation doesn't show which way it moves a threshold.", "threshold_shift_of_all_cells_V": {"mean": -0.114, "standard_error": 0.075, "cells": 125, "mean_from_the_stack_with_no_layer": 0.138}, "r2SCAN": {"vacuum_step_hafnia_less_silica_eV": -2.001, "slab_gap_eV": 4.103, "highest_filled_state_shares": {"Si": 0.03, "O": 0.95, "Hf": 0.01, "Zr": 0.01, "P": 0.0}, "lowest_empty_state_shares": {"Si": 0.0, "O": 0.41, "Hf": 0.54, "Zr": 0.05, "P": 0.0}, "threshold_shift_V": -0.091, "largest_force_left_eV_per_angstrom": 0.107, "dopants": {"P": {"effective_coordination_number": 3.95, "oxygen_bond_angstrom": 1.544, "share_of_its_oxygens_on_Si": 0.0, "share_of_its_oxygens_on_Hf": 0.88}, "Zr": {"effective_coordination_number": 5.28, "oxygen_bond_angstrom": 2.091, "share_of_its_oxygens_on_Si": 0.38, "share_of_its_oxygens_on_Hf": 0.5}}, "Si_O_Si_bridges": 42, "oxygens_on_one_Si": 12, "O_O_bonds": 0}, "structure_from_the_learned_potentials": {"cell_angstrom": [10.5, 10.5, 30.0], "elements": "Si O Si Si Si O O O O Si O O Si O O O O O Si O O Si O O Si Si O Si O Si O O O O Si O O Si O Si O O O Si Si O Si Si Si O Si O O O Si O O O O O O O O Si O O O O O Si O O O Hf Hf Hf Hf Hf Hf O Hf O Hf O O O O O Hf Hf O O O O Hf O O O Hf O O O O O Hf O O O O Hf Hf Hf Hf O O O O O O O O Hf O Hf O O O Hf O O O O Hf O O O O Hf O Hf O O Hf O O O Zr Zr Zr O Zr O O O P O O O P O Zr O O O O Zr O O O", "tags": "1111011000111011111000110010011000100100011110010011110001100100001101111212212111112121222112222111121212112122121122111121122111221122222212221111111111111111111111111", "positions_angstrom": [[9.08, 7.39, 12.226], [9.417, 0.448, 13.403], [10.384, 9.745, 13.875], [2.604, 7.813, 9.686], [8.864, 7.868, 6.645], [7.725, 2.456, 13.201], [2.061, 7.195, 11.093], [5.533, 2.681, 6.982], [7.373, 4.471, 6.342], [2.384, 2.802, 9.198], [2.458, 7.778, 13.6], [9.146, 4.068, 10.487], [4.983, 4.788, 12.142], [10.433, 10.126, 8.873], [5.15, 0.114, 10.85], [9.27, 1.479, 10.14], [9.209, 7.836, 10.652], [3.196, 1.592, 9.946], [7.891, 7.614, 9.715], [9.747, 3.645, 5.694], [7.304, 3.575, 8.787], [9.928, 2.061, 6.074], [10.018, 8.345, 13.138], [9.463, 5.824, 12.409], [4.35, 5.27, 9.102], [6.373, 3.944, 7.493], [3.2, 9.345, 9.742], [0.784, 9.171, 7.861], [3.167, 4.187, 8.983], [10.402, 4.642, 12.996], [10.459, 3.164, 12.282], [6.188, 0.344, 5.964], [8.029, 0.079, 7.809], [1.421, 7.861, 8.547], [10.096, 2.799, 10.722], [2.064, 2.247, 7.735], [4.922, 0.519, 8.316], [4.427, 2.406, 13.83], [10.311, 8.581, 6.724], [8.949, 4.845, 6.475], [3.718, 6.763, 9.182], [1.368, 5.347, 13.015], [4.66, 8.433, 15.137], [8.378, 4.691, 9.269], [4.072, 0.245, 9.682], [1.906, 10.106, 7.178], [2.13, 1.106, 6.601], [7.857, 0.86, 13.456], [5.07, 1.144, 6.816], [5.334, 5.141, 7.834], [6.099, 9.5, 11.532], [7.165, 10.397, 12.362], [3.099, 3.035, 14.515], [7.583, 6.01, 9.755], [7.746, 10.481, 6.203], [3.649, 1.097, 6.018], [9.071, 6.394, 5.97], [5.128, 4.959, 10.531], [4.66, 3.228, 12.442], [9.815, 1.931, 7.703], [0.899, 1.515, 5.603], [4.296, 0.818, 13.709], [9.45, 4.824, 8.032], [9.256, 0.728, 8.642], [8.181, 7.773, 8.13], [7.981, 8.925, 5.764], [3.871, 5.871, 12.612], [7.328, 0.625, 15.01], [8.751, 1.072, 5.486], [2.384, 6.564, 12.584], [6.72, 8.608, 10.27], [1.004, 2.998, 9.973], [8.645, 6.344, 20.831], [7.05, 9.14, 24.085], [1.77, 7.6, 19.152], [8.8, 6.556, 22.986], [5.297, 1.305, 22.983], [3.247, 4.691, 20.522], [5.298, 6.554, 22.987], [5.888, 6.502, 20.708], [7.408, 3.919, 14.474], [10.044, 3.787, 18.397], [9.054, 2.156, 18.992], [9.024, 0.678, 17.287], [1.797, 10.435, 24.454], [1.87, 6.297, 20.912], [0.053, 5.148, 22.506], [1.055, 2.179, 16.515], [0.049, 9.143, 24.085], [1.798, 6.555, 22.99], [0.045, 10.397, 22.501], [1.591, 3.786, 20.22], [10.075, 9.597, 15.523], [3.546, 10.392, 22.499], [0.049, 3.891, 24.087], [7.05, 2.418, 22.695], [1.796, 2.741, 24.511], [5.085, 3.861, 20.334], [2.844, 3.279, 16.385], [7.06, 1.653, 18.812], [8.664, 9.171, 20.113], [8.8, 7.992, 24.512], [1.869, 1.016, 20.881], [5.298, 10.433, 24.456], [6.968, 0.195, 20.331], [0.05, 7.673, 22.695], [7.271, 5.619, 18.461], [6.208, 5.192, 13.214], [8.796, 10.434, 24.46], [3.361, 10.362, 20.494], [8.8, 1.305, 22.985], [3.549, 9.141, 24.084], [0.068, 10.119, 20.326], [1.798, 7.995, 24.514], [5.144, 0.913, 20.863], [1.384, 10.236, 13.675], [7.05, 10.391, 22.5], [3.548, 7.667, 22.698], [3.377, 9.329, 18.808], [7.865, 3.184, 16.31], [8.623, 3.725, 20.375], [6.836, 4.722, 20.458], [0.048, 2.425, 22.692], [10.248, 4.031, 16.433], [0.585, 9.165, 18.419], [7.05, 7.668, 22.696], [8.796, 5.183, 24.457], [7.41, 7.602, 19.701], [8.881, 1.094, 20.796], [6.076, 9.075, 19.763], [5.299, 2.741, 24.51], [3.545, 5.14, 22.504], [10.414, 4.974, 20.215], [1.725, 8.952, 20.721], [7.046, 5.142, 22.502], [3.548, 2.418, 22.696], [5.296, 5.182, 24.459], [3.547, 3.889, 24.087], [8.8, 2.742, 24.513], [1.796, 1.307, 22.982], [0.22, 6.438, 18.962], [5.299, 7.992, 24.51], [7.049, 3.889, 24.085], [1.798, 5.184, 24.466], [7.82, 7.735, 17.544], [4.409, 2.192, 17.191], [4.314, 9.136, 17.022], [6.093, 7.375, 13.954], [3.24, 9.58, 14.071], [5.667, 2.852, 14.877], [6.282, 1.794, 16.74], [1.485, 4.758, 16.4], [6.088, 10.224, 17.051], [9.614, 4.278, 14.422], [3.878, 6.323, 17.506], [9.179, 5.782, 16.743], [5.12, 7.21, 17.583], [2.704, 10.047, 16.108], [7.768, 6.202, 17.075], [6.9, 5.879, 15.834], [0.598, 0.204, 17.042], [0.274, 1.09, 18.96], [2.745, 7.326, 17.138], [4.07, 5.034, 16.754], [5.161, 8.659, 12.586], [8.003, 9.601, 16.278], [3.409, 6.0, 18.973], [7.46, 8.368, 14.921], [7.517, 7.467, 12.564]]}, "structure_after_r2SCAN": {"cell_angstrom": [10.5, 10.5, 30.0], "elements": "Si O Si Si Si O O O O Si O O Si O O O O O Si O O Si O O Si Si O Si O Si O O O O Si O O Si O Si O O O Si Si O Si Si Si O Si O O O Si O O O O O O O O Si O O O O O Si O O O Hf Hf Hf Hf Hf Hf O Hf O Hf O O O O O Hf Hf O O O O Hf O O O Hf O O O O O Hf O O O O Hf Hf Hf Hf O O O O O O O O Hf O Hf O O O Hf O O O O Hf O O O O Hf O Hf O O Hf O O O Zr Zr Zr O Zr O O O P O O O P O Zr O O O O Zr O O O", "tags": "1111011000111011111000110010011000100100011110010011110001100100001101111212212111112121222112222111121212112122121122111121122111221122222212221111111111111111111111111", "positions_angstrom": [[9.174, 7.327, 12.137], [9.535, 0.361, 13.24], [10.516, 9.676, 13.73], [2.602, 7.806, 9.685], [8.864, 7.868, 6.645], [7.826, 2.364, 13.098], [2.087, 7.15, 11.091], [5.533, 2.681, 6.982], [7.373, 4.471, 6.342], [2.384, 2.802, 9.198], [2.523, 7.658, 13.596], [9.137, 4.027, 10.489], [5.041, 4.695, 12.081], [10.433, 10.126, 8.873], [5.165, 0.095, 10.832], [9.26, 1.454, 10.141], [9.273, 7.807, 10.578], [3.187, 1.584, 9.954], [7.917, 7.588, 9.7], [9.747, 3.645, 5.694], [7.304, 3.575, 8.787], [9.928, 2.061, 6.074], [10.122, 8.266, 13.04], [9.573, 5.773, 12.328], [4.35, 5.27, 9.102], [6.373, 3.944, 7.493], [3.192, 9.341, 9.758], [0.784, 9.171, 7.861], [3.167, 4.187, 8.983], [10.472, 4.572, 12.924], [10.519, 3.088, 12.242], [6.188, 0.344, 5.964], [8.029, 0.079, 7.809], [1.421, 7.861, 8.547], [10.099, 2.766, 10.696], [2.064, 2.247, 7.735], [4.922, 0.519, 8.316], [4.535, 2.274, 13.712], [10.311, 8.581, 6.724], [8.949, 4.845, 6.475], [3.718, 6.763, 9.182], [1.449, 5.24, 12.977], [4.778, 8.294, 15.021], [8.388, 4.673, 9.27], [4.07, 0.242, 9.677], [1.906, 10.106, 7.178], [2.13, 1.106, 6.601], [7.976, 0.773, 13.35], [5.07, 1.144, 6.816], [5.334, 5.141, 7.834], [6.12, 9.468, 11.474], [7.225, 10.313, 12.297], [3.187, 2.876, 14.383], [7.602, 5.992, 9.765], [7.746, 10.481, 6.203], [3.649, 1.097, 6.018], [9.071, 6.394, 5.97], [5.17, 4.928, 10.487], [4.753, 3.123, 12.339], [9.815, 1.931, 7.703], [0.899, 1.515, 5.603], [4.435, 0.687, 13.608], [9.45, 4.824, 8.032], [9.256, 0.728, 8.642], [8.181, 7.773, 8.13], [7.981, 8.925, 5.764], [3.93, 5.77, 12.575], [7.488, 0.508, 14.909], [8.751, 1.072, 5.486], [2.444, 6.471, 12.553], [6.746, 8.585, 10.23], [0.989, 3.012, 9.931], [8.771, 6.13, 20.664], [7.184, 8.909, 23.912], [1.902, 7.393, 18.976], [8.934, 6.325, 22.813], [5.431, 1.073, 22.81], [3.386, 4.496, 20.336], [5.432, 6.323, 22.814], [6.002, 6.293, 20.556], [7.49, 3.81, 14.388], [10.176, 3.593, 18.254], [9.195, 1.95, 18.832], [9.162, 0.502, 17.188], [1.93, 10.204, 24.281], [2.039, 6.099, 20.734], [0.187, 4.916, 22.333], [1.177, 2.024, 16.366], [0.183, 8.912, 23.912], [1.932, 6.323, 22.817], [0.179, 10.166, 22.328], [1.735, 3.587, 20.051], [10.208, 9.518, 15.369], [3.68, 10.161, 22.326], [0.183, 3.66, 23.914], [7.183, 2.186, 22.522], [1.93, 2.51, 24.338], [5.223, 3.657, 20.168], [2.972, 3.125, 16.249], [7.181, 1.484, 18.672], [8.784, 8.964, 19.963], [8.934, 7.761, 24.34], [2.004, 0.798, 20.714], [5.432, 10.202, 24.283], [7.094, -0.004, 20.156], [0.183, 7.442, 22.522], [7.386, 5.431, 18.302], [6.282, 5.084, 13.129], [8.93, 10.202, 24.287], [3.489, 10.149, 20.332], [8.934, 1.074, 22.812], [3.683, 8.909, 23.911], [0.199, 9.909, 20.144], [1.932, 7.763, 24.341], [5.279, 0.693, 20.702], [1.521, 10.149, 13.508], [7.184, 10.159, 22.327], [3.682, 7.436, 22.525], [3.5, 9.113, 18.657], [7.946, 3.033, 16.209], [8.757, 3.522, 20.231], [6.974, 4.508, 20.282], [0.182, 2.194, 22.519], [10.392, 3.864, 16.298], [0.708, 8.968, 18.258], [7.183, 7.436, 22.523], [8.929, 4.952, 24.284], [7.524, 7.405, 19.554], [9.016, 0.881, 20.621], [6.202, 8.882, 19.567], [5.432, 2.51, 24.336], [3.678, 4.909, 22.331], [10.542, 4.767, 20.05], [1.848, 8.738, 20.557], [7.18, 4.91, 22.328], [3.681, 2.187, 22.523], [5.43, 4.951, 24.286], [3.681, 3.658, 23.914], [8.934, 2.51, 24.34], [1.93, 1.075, 22.809], [0.347, 6.246, 18.814], [5.433, 7.761, 24.337], [7.182, 3.658, 23.912], [1.932, 4.953, 24.293], [7.956, 7.564, 17.41], [4.512, 2.036, 17.075], [4.464, 8.973, 16.895], [6.185, 7.249, 13.827], [3.356, 9.458, 13.951], [5.764, 2.718, 14.766], [6.396, 1.644, 16.622], [1.611, 4.604, 16.288], [6.228, 10.073, 16.913], [9.681, 4.201, 14.338], [3.998, 6.148, 17.302], [9.315, 5.612, 16.628], [5.239, 7.032, 17.431], [2.838, 9.905, 15.995], [7.908, 6.038, 16.941], [7.044, 5.734, 15.696], [0.774, 0.035, 16.901], [0.438, 0.901, 18.803], [2.871, 7.157, 16.953], [4.213, 4.89, 16.502], [5.207, 8.574, 12.506], [8.149, 9.451, 16.152], [3.513, 5.757, 18.743], [7.543, 8.227, 14.826], [7.603, 7.376, 12.46]]}, "run_times": ["melt and quench of 2 cells with the learned potential PET-MAD, 64 runs (169 atoms): 2,249 to 5,240 s each on 4 vCPUs (AMD EPYC, Intel Xeon).", "r²SCAN relaxation, 126 runs (169 atoms): 118 to 813 s each on 16 vCPUs (AMD EPYC, Intel Xeon).", "HSE06 single point, 3 runs (169 atoms): 500 to 731 s each on 16 vCPUs (AMD EPYC)."]}